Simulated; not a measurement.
{"formula": "Ni12GaAs3", "space_group": "P4/mmm", "property": "plasma frequency and Fermi velocity", "method": {"name": "r²SCAN", "program": "The DFT code and BoltzTraP2 26.3.1", "known_error": "In our tests on 28 metals, its plasma frequencies missed the measured ones by 13% in the median and were mostly too high, most of all in the magnets Fe and FeSn, at 1.7 and 2.6 times the measured."}, "notes": ["BoltzTraP2 interpolated the bands from 1805 irreducible k-points. The sums over the Fermi surface are at 300 K, without spin–orbit coupling. The plasma frequency is Drude's, unscreened. All electrons are taken to have one mean free path λ, which isn't calculated. Correlations that make electrons heavier are left out."], "structure": {"cell": {"a": 3.546, "c": 14.179}, "sites": [["Ni", "1a", 0, 0, 0], ["Ni", "1b", 0, 0, 0.5], ["Ni", "2g", 0, 0, 0.2522], ["Ni", "4i", 0, 0.5, 0.126], ["Ni", "4i", 0, 0.5, 0.3753], ["Ga", "1c", 0.5, 0.5, 0], ["As", "1d", 0.5, 0.5, 0.5], ["As", "2h", 0.5, 0.5, 0.2458]], "relaxed_in": "r²SCAN", "starting_structure": "a calculated one from the Alexandria database"}, "values": {"plasma_frequency_eV": 2.68, "rms_fermi_velocity_1e5_m_per_s": 2.29, "resistivity_times_mean_free_path_1e-16_ohm_m2": 17.0, "lowest_plasma_frequency_eV": 2.06, "highest_plasma_frequency_eV": 2.95, "resistivity_times_mean_free_path_along_best_axis_1e-16_ohm_m2": 14.1, "resistivity_times_mean_free_path_along_worst_axis_1e-16_ohm_m2": 29.6}, "ground_state": {"method": "r²SCAN", "program": "dft", "energy_above_hull_meV_per_atom": 48, "magnetic_order": "none"}, "notes_on_the_results": {"notes": ["The plasma frequency is 2.95 eV in the ab plane and 2.06 along c, with a root mean square of 2.68. On their own k-mesh, these sums have 0.58 states per eV and atom at the Fermi level.", "The resistivity times λ is 14.1 × 10⁻¹⁶ Ω m² in the ab plane and 29.6 along c, with a harmonic mean of 17.0."]}, "run_times": {"this_property": ["r²SCAN single point with band energies, 12 runs (16 atoms, 256 k-points): from 8 s (bands at 56 k-points) to 97 s (bands at 601 k-points) on 16 vCPUs, summing to 6.3 min.", "BoltzTraP2, band interpolation and Boltzmann transport, 5 runs (16 atoms, 13 bands): from 3 s (56 irreducible k-points) to 25 s (1,805 irreducible k-points) on 4 vCPUs (Intel Xeon), summing to 44 s.", "Together these used 1.7 vCPU-hours."]}}